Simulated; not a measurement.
{"formula": "BaPdMoO6", "space_group": "P312", "property": "spin–orbit splittings at the band edges", "method": {"name": "r²SCAN with spin–orbit coupling", "program": "dft", "known_error": "In our tests on 11 semiconductors with no atom heavier than tellurium, r²SCAN's split-off energies were typically 5% under the measured ones (in Carrier and Wei, arXiv:cond-mat/0403409), while its gaps are usually too narrow, and its spin splittings have had only one test against measurement (Sakano et al., arXiv:1205.3005)."}, "notes": ["The bands, and so the gap, were made self-consistent with spin–orbit coupling, with no atom moved.", "The remaining notes are on the crystal's structure and ground state.", "In our tests on compounds of Rh, Ir, Pd, Pt or Au with oxygen or a halogen, the gap in r²SCAN was typically 30 to 50% narrower than HSE06's, which may itself be too wide."], "values": {"r²SCAN_gap_without_the_coupling_eV": 1.68, "r²SCAN_gap_with_the_coupling_eV": 1.62, "valence_top_at": "K", "conduction_bottom_at": "H", "valence_spin_splitting_meV": 130, "conduction_spin_splitting_meV": 4}, "structure": {"cell": {"a": 5.258, "c": 5.682}, "sites": [["Ba", "1a", 0, 0, 0], ["Pd", "1d", "1/3", "2/3", 0.5], ["Mo", "1f", "2/3", "1/3", 0.5], ["O", "6l", 0.3911, 0.0107, 0.3097]], "relaxed_in": "r²SCAN", "starting_structure": "a calculated one from the Alexandria database"}, "ground_state": {"method": "r²SCAN", "program": "dft", "energy_above_hull_meV_per_atom": 123, "magnetic_order": "none"}, "notes_on_the_results": {"notes": ["Without the coupling, neither edge is a threefold level that lies clear of the other bands, so no split-off energy is given.", "Spins at the valence edge: the band's two branches lie 133 meV apart, with their spins along [0 0 1]. The edge is a valley away from the k-points at which time reversal makes them meet, so it has no linear coefficient. Of such points the band comes nearest to the edge at M, 390 meV lower, near which its branches part by 2αk, with α of 0.64 eV Å roughly along [0 1 0] and next to nothing across it.", "Spins at the conduction edge: the band's two branches lie 4.2 meV apart. The edge is a valley away from the k-points at which time reversal makes them meet, so it has no linear coefficient. Of such points the band comes nearest to the edge at M, 139 meV higher, near which its branches part by 2αk, with α of 0.06 eV Å along [0 1 0] and next to nothing across it."]}, "run_times": {"this_property": ["r²SCAN+SOC single point with band energies (9 atoms, 81 k-points, with a search for the band edges over many further k-points): 15 s on 16 vCPUs (AMD EPYC)."]}}